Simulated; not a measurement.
{"formula": "ZrGeTeSe3", "space_group": "Cmc2_1", "property": "relaxed structure and formation energy", "method": {"name": "r²SCAN+rVV10", "program": "dft", "known_error": "On layered crystals in our tests, it missed measured formation enthalpies by 0.08 eV per atom and volumes by 1.9% on average. Its competing phases and elements may have used any of our builds. Put on one zero, their energies agreed within 0.13 meV per atom in nine of ten, but about one magnetic run in fifty ended in another state."}, "notes": ["A learned potential took the relaxation's first steps, and DFT finished it. No distortion of lower symmetry was looked for, except any that an order of spins or orbitals brings, so the crystal may be unstable against one.", "The values with spin–orbit coupling rest on a further run, with no atom moved. All the others leave it out.", "The hull is built from a list of measured and predicted phases of these elements, in the same method. Most of those were relaxed by a learned potential and then loosely by DFT, which in a few left the potential's cell as it was.", "In our tests the cohesive energies of 22 transition metals missed by 0.4 eV per atom on average, and a compound carries its elements' errors in proportion.", "A label such as Se1 counts that element's sites, in the structure's order.", "Our list of phases has no other structure of this formula, so none was compared.", "Without spin–orbit coupling, a narrow gap in r²SCAN+rVV10 of a compound of Sb, Te, Hg or Tl can be too wide as well as too narrow."], "caution": "Some of these results are doubtful; see the notes after them.", "structure": {"cell": {"a": 3.804, "b": 15.383, "c": 10.462}, "sites": [["Zr", "4a", 0, 0.1511, 0], ["Ge", "4a", 0, 0.2743, 0.2037], ["Te", "4a", 0, 0.4945, 0.4735], ["Se", "4a", 0, 0.1233, 0.7315], ["Se", "4a", 0, 0.2285, 0.4286], ["Se", "4a", 0, 0.4026, 0.6769]], "relaxed_in": "r²SCAN+rVV10", "before_relaxation": {"source": "a calculated one from the Open Quantum Materials Database", "space_group": "Cmc2_1", "cell": {"a": 3.826, "b": 16.444, "c": 10.567}, "sites": [["Zr", "4a", 0, 0.1564, 0], ["Ge", "4a", 0, 0.2737, 0.2038], ["Te", "4a", 0, 0.4809, 0.4756], ["Se", "4a", 0, 0.1282, 0.732], ["Se", "4a", 0, 0.2305, 0.4303], ["Se", "4a", 0, 0.394, 0.6774]]}}, "values": {"formation_energy_eV_per_atom": -0.851, "energy_above_hull_meV_per_atom": 21, "cohesive_energy_eV_per_atom": 4.29, "band_gap_eV": 0.6, "gap_is_direct": true, "least_direct_gap_eV": 0.6, "density_g_per_cm3": 5.73, "volume_Å3_per_atom": 25.51, "magnetic_order": "none", "formation_energy_with_spin_orbit_eV_per_atom": -0.849, "band_gap_with_spin_orbit_eV": 0.56, "least_direct_gap_with_spin_orbit_eV": 0.56, "dimensions_of_bonding": 2, "is_polar": true, "nearest_neighbours_Å": {"Ge–Se": 2.46, "Te–Se": 2.55, "Zr–Se": 2.76}, "neighbours": {"Zr": "5 Se (2 at 2.76, 2 at 2.78 and 1 at 2.84 Å), 1 Ge at 2.85 Å and 2 Te at 2.95 Å", "Ge": "3 Se (1 at 2.46 and 2 at 2.49 Å) and 1 Zr at 2.85 Å [GeSe₃, with angles of 94 and 100°]", "Te": "1 Se at 2.55 Å and 2 Zr at 2.95 Å", "Se1": "2 Ge at 2.49 Å (100° apart) and 1 Zr at 2.84 Å", "Se2": "1 Ge at 2.46 Å and 2 Zr at 2.76 Å", "Se3": "1 Te at 2.55 Å and 2 Zr at 2.78 Å"}, "shortest_distances_of_other_pairs_Å": {"Zr–Zr": 3.8, "Ge–Ge": 3.8}, "lowest_mixture_of_other_formulas": [{"formula": "ZrSe2", "space_group": "P-3m1", "share_of_atoms": 0.5, "formation_energy_eV_per_atom": -1.57, "structure_is_from": "the Materials Project"}, {"formula": "GeSe2", "space_group": "I-42d", "share_of_atoms": 0.25, "formation_energy_eV_per_atom": -0.301, "structure_is_from": "the Materials Project"}, {"formula": "GeTe", "space_group": "R-3m", "share_of_atoms": 0.167, "formation_energy_eV_per_atom": -0.069, "structure_is_from": "Alexandria"}, {"formula": "Te", "share_of_atoms": 0.083}], "energy_above_that_mixture_meV_per_atom": 21}, "notes_on_the_results": {"notes": ["With a gap as narrow as this crystal's, r²SCAN+rVV10 can put the wrong valley lowest, as it does in Ge.", "Through its 5 Se, Zr shares edges with 2 Zr and 2 Ge. Through its 3 Se, Ge shares edges with 2 Zr, and corners with 2 Ge (Ge–Se–Ge 100°). That count leaves out Te.", "The strongest bonds, judged by their lengths, form layers, and the shortest contact between those is Te–Se at 3.48 Å.", "The formation energy is relative to ω-Zr (lower in r²SCAN+rVV10 than its usual form), diamond Ge, trigonal Te and trigonal Se.", "No moments survive from a start with parallel spins.", "The band gap is direct, at the zone-boundary point k = (0, 1, 0). Here k is in the reciprocal axes of the conventional cell."]}, "run_times": {"relaxation_and_ground_state": ["The learned potential PET-MAD, first guess at the structure, which DFT may not use (12 atoms): 10 s on 4 vCPUs (AMD EPYC).", "r²SCAN+rVV10 single point, 3 runs (12 atoms): from 13 s (40 k-points) to 32 s (48 k-points, spin-polarised) on 4 vCPUs (AMD EPYC), summing to 75 s.", "r²SCAN+rVV10 relaxation, 2 runs (12 atoms): 7 s (120 k-points, 2 steps) and 25 s (81 k-points, 9 steps) on 16 vCPUs (AMD EPYC).", "r²SCAN+rVV10 single point with band energies (12 atoms, 80 k-points, bands at 99 k-points): 13 s on 16 vCPUs (AMD EPYC).", "r²SCAN+rVV10 single point with band energies (12 atoms, 80 k-points, bands at 8 k-points): 24 s on 4 vCPUs (AMD EPYC).", "r²SCAN+rVV10+SOC single point with band energies (12 atoms, 40 k-points, bands at 7 k-points): 18 s on 16 vCPUs (AMD EPYC).", "Together these used 24 vCPU-minutes."]}}